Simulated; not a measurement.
{"material": "amorphous Ge₅₀Se₃₈Te₁₂", "nominal_atomic_percent": {"Ge": 50.0, "Se": 38.0, "Te": 12.0}, "how_its_cells_were_made": "A learned potential (a NEP) cooled 6 melts of about 100 atoms (starting temperature 1200 K) at 0.7 K/ps, under 0.3 GPa, and another, PET-MAD, annealed them. VASP, in r²SCAN+rVV10 without spin, then relaxed each glass's atoms and volume at 0 K. The melts were cooled under a load, which was chosen to bring six trial glasses near their measured densities. So fast a quench leaves more disorder than a real glass has, and the composition may really crystallise or unmix.", "cell": "Number 3 of 6. One cell's values scatter about the glass's.", "atoms_in_the_cell": {"Ge": 50, "Se": 38, "Te": 12}, "structure": {"method": "A learned potential's quench, last relaxed in r²SCAN+rVV10 by our DFT code.", "cubic_cell_side_angstrom": 14.017, "positions_angstrom": {"Ge": [[0.71, 7.09, 12.26], [12.5, 8.49, 0.96], [11.43, 10.23, 13.04], [5.65, 8.33, 13.25], [2.34, 4.46, 11.99], [8.22, 2.77, 5.68], [9.24, 6.0, 3.14], [4.57, 8.85, 5.77], [2.26, 0.76, 8.32], [2.88, 1.84, 0.01], [11.95, 5.76, 5.85], [13.81, 6.02, 9.76], [7.92, 9.71, 10.03], [0.22, 4.64, 1.29], [2.95, 6.64, 10.87], [8.05, 11.97, 8.92], [5.01, 1.78, 12.16], [10.28, 0.11, 0.03], [5.17, 3.92, 8.99], [9.29, 9.96, 2.84], [13.2, 13.9, 5.81], [8.18, 6.49, 7.85], [2.34, 12.87, 1.31], [7.17, 6.47, 4.64], [1.72, 1.62, 4.16], [7.87, 5.96, 13.68], [6.41, 13.11, 0.62], [7.82, 10.98, 4.74], [4.04, 2.33, 7.36], [10.85, 7.92, 2.83], [0.94, 9.34, 9.35], [3.58, 9.77, 13.35], [8.31, 2.47, 1.81], [2.1, 9.94, 3.17], [0.31, 4.46, 5.79], [11.84, 2.94, 9.68], [12.41, 11.98, 8.59], [5.45, 6.67, 11.41], [6.35, 13.82, 8.68], [13.53, 1.54, 12.93], [9.33, 11.82, 6.69], [10.46, 5.45, 7.92], [6.63, 7.66, 9.43], [4.11, 13.56, 11.5], [9.65, 13.54, 3.78], [11.14, 11.17, 10.59], [4.59, 8.03, 8.11], [0.8, 8.16, 2.02], [7.77, 9.29, 12.52], [13.55, 13.44, 11.56]], "Se": [[12.76, 6.34, 13.95], [6.46, 7.1, 1.15], [3.38, 9.51, 9.55], [10.45, 1.38, 2.49], [5.75, 12.09, 12.38], [6.63, 4.69, 12.12], [9.43, 4.61, 1.03], [11.53, 10.9, 6.62], [0.73, 11.51, 8.48], [6.75, 3.02, 3.41], [9.5, 12.98, 10.52], [5.56, 11.01, 5.57], [0.98, 6.05, 3.14], [10.17, 9.17, 9.51], [0.05, 3.71, 11.99], [10.44, 4.44, 4.46], [12.0, 7.99, 4.91], [8.33, 8.1, 6.01], [4.1, 13.03, 9.09], [13.37, 2.32, 4.89], [6.82, 4.89, 6.52], [7.39, 13.05, 3.49], [0.83, 11.93, 2.99], [3.41, 2.82, 10.57], [2.36, 7.72, 0.24], [11.38, 5.54, 10.15], [9.34, 7.42, 12.53], [13.86, 7.75, 7.99], [10.98, 11.67, 3.17], [2.93, 4.28, 0.32], [12.69, 0.31, 8.24], [0.09, 9.4, 11.6], [7.67, 1.34, 13.88], [9.96, 3.13, 8.01], [9.87, 0.11, 6.07], [2.28, 9.39, 5.49], [4.99, 7.25, 4.07], [11.2, 2.12, 13.0]], "Te": [[3.16, 5.84, 8.25], [7.02, 1.71, 10.27], [4.31, 0.65, 1.94], [12.67, 12.42, 13.94], [0.26, 3.69, 8.39], [4.26, 10.68, 1.83], [8.85, 10.94, 0.27], [1.87, 12.42, 12.4], [6.02, 0.88, 6.31], [2.01, 13.6, 5.91], [0.61, 1.22, 1.39], [3.24, 3.62, 5.22]]}}, "density": {"method": "The volume that VASP's r²SCAN+rVV10 gave after the learned potential's quench.", "known_error": "It was about 4% under the measured density in 32 chalcogenide glasses and films.", "g_per_cm3": 4.92}, "thermal_conductivity": {"method": "Calculated by the harmonic theory of Allen and Feldman, in r²SCAN+rVV10 without spin, by our plane-wave PAW DFT code. That relaxed the cell's atoms again at its volume, to 0.003 eV/Å, and found its force constants by perturbation theory, at 300 eV and Γ. They were interpolated to 4×4×4 wavevectors. The long-ranged forces of the Born charges are left out in this cell, where the filled and empty levels at that k-point, which may be a defect's, lie within 0.5 eV, and the levels there are smeared by 0.05 eV. A mode's diffusivity sums its couplings to the others by the heat flux, and we gave that sum's delta function a Gaussian's standard deviation of 0.39 meV, which is four spacings of the lower half of the modes. The modes have Bose–Einstein statistics, and the structure is frozen at every temperature. Anharmonicity, the long free paths of sound waves, any electrons' heat and a film's interfaces are left out.", "known_error": "It usually reads low, and it failed its check on changes. For about 35 chalcogenide glasses and films at room temperature, it gave a median of about 0.75 of the measured value, and 0.6 to 1.15 for eight in ten. Most bulk selenides read about 0.7, as did Ge₂Sb₂Te₅, the best-measured film, while one laboratory's films and two Te-rich glasses mostly read high. It followed the changes among bulk Ge–Ga–Se glasses, but among like tellurides it did worse than assuming none. Other temperatures are unchecked, and many such glasses soften or crystallise below 600 K.", "at_300_k_w_per_m_k": 0.192, "along_x_y_and_z_at_300_k_w_per_m_k": [0.183, 0.201, 0.192], "by_temperature_w_per_m_k": {"100 K": 0.172, "150 K": 0.183, "200 K": 0.188, "250 K": 0.191, "300 K": 0.192, "400 K": 0.193, "500 K": 0.194, "600 K": 0.195}}, "run_times": ["r²SCAN+rVV10 relaxation, perturbation theory and Allen–Feldman sums in our DFT code (100 atoms): 877 s on 16 vCPUs (AMD EPYC)."]}